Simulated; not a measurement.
{"formula": "Tb(OH)3", "space_group": "P6_3/m", "property": "elastic stiffness", "method": {"name": "r²SCAN, from the stresses under strains of about 1% with the atoms relaxed, at 0 K", "program": "our DFT code", "known_error": "In our tests of r²SCAN on semiconductors and insulators without moments, the bulk modulus was typically 6% from the measured one (167 crystals), and the shear modulus 4%, mostly too high (57)."}, "notes": ["The constants are the independent ones, in Voigt's notation, with x along a and y in the plane of a and b.", "The first three moduli are a polycrystal's, as Hill's means of Reuss's and Voigt's bounds, and they give the sound speeds and the Debye temperature. The hydrostatic bulk modulus is a single crystal's, in the limit of zero pressure. The minimum conductivity is Cahill's estimate of what vibrations alone would carry in the same solid fully disordered, at high temperature, and isn't the crystal's.", "An elastically stable crystal can still have unstable vibrations.", "With 4f held in the core, any softening from those electrons' order or their response to a strain is left out. In our tests on 19 such crystals of trivalent lanthanides, eight of them elements, the bulk modulus was typically 4% from the measured one.", "The remaining notes are on the crystal's structure and ground state.", "Tb is calculated as trivalent, with its 4f electrons held in the core, so their moment and levels are left out. Its PAW file is pslibrary's, regenerated with an added f projector that was set by agreement with VASP.", "Tb's filled 4f level can really lie above the anions' bands, and narrow the gap greatly.", "The gap in r²SCAN is usually too narrow, unless a real 4f level lies inside it."], "values": {"bulk_modulus_GPa": 84.3, "shear_modulus_GPa": 34.9, "young_modulus_GPa": 92.0, "poisson_ratio": 0.32, "elastically_stable": true, "elastic_constants_GPa": {"C11": 121, "C12": 48.9, "C13": 64.0, "C33": 185, "C44": 29.3}, "density_g_per_cm3": 5.74, "hydrostatic_bulk_modulus_GPa": 81.8, "bulk_modulus_bounds_GPa": [81.8, 86.8], "shear_modulus_bounds_GPa": [34.2, 35.6], "universal_anisotropy_index": 0.27, "bulk_over_shear_modulus": 2.42, "young_moduli_along_x_y_z_GPa": [91.6, 91.6, 137], "linear_compressibilities_along_x_y_z_per_TPa": [5.21, 5.21, 1.8], "longitudinal_sound_speed_km_per_s": 4.77, "transverse_sound_speed_km_per_s": 2.47, "mean_sound_speed_km_per_s": 2.76, "debye_temperature_K": 400, "minimum_lattice_thermal_conductivity_W_per_m_K": 1.3}, "measured": ["Measured: density 5660 kg/m³ (hexagonal)."], "structure": {"cell": {"a": 6.28, "c": 3.556}, "sites": [["Tb", "2c", "1/3", "2/3", 0.25], ["O", "6h", 0.3951, 0.0834, 0.25], ["H", "6h", 0.2761, 0.1373, 0.25]], "relaxed_in": "r²SCAN", "starting_structure": "a measured one from the Crystallography Open Database"}, "ground_state": {"method": "r²SCAN", "program": "our DFT code", "energy_above_hull_meV_per_atom": 0, "magnetic_order_without_4f_moments": "none"}, "notes_on_the_results": {"notes": ["The remaining notes are on the crystal's structure and ground state.", "Only estimates put some other structures of this formula higher, so one may still be lower. They rest partly on stored DFT results in VASP's r²SCAN, shifted by a fit to the scale of our DFT code's r²SCAN, and partly on a structure that a learned potential relaxed, and DFT didn't."]}, "run_times": {"this_property": ["Our DFT code, r²SCAN relaxation in a fixed cell for the elastic constants, 5 runs (14 atoms, 200 k-points): from 6 s (4 steps) to 15 s (5 steps) on 16 vCPUs (AMD EPYC), summing to 49 s."]}}